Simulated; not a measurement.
{"fragment": "Al(N(CH3)2)I", "formula": "AlC2H6NI", "face": "Al₃Sc(111)", "about": "Part of a network of reactions for the thermal atomic layer deposition of Al3Sc on itself. The slab was cut from the crystal at rev-vdW-DF2's lattice (a = 4.094 Å), and is 7.3 Å thick, with its lowest 50% of atoms held and Al and Sc outermost. In rev-vdW-DF2 it had the lowest surface energy of 9 endings of 5 low-index faces that aren't polar, each in its smallest cell, at chemical potentials midway between those of the film's equilibria with its two neighbouring solids. In rev-vdW-DF2's tests of this slab with Cl, CO and an adatom, a finer k-mesh than the energies' moved an energy of adsorption by up to 0.03 eV (2.3%), a wider cell (where the site was the same) by 0.04 eV (2.8%), and more held layers by 0.11 eV (7.6%), where the percentages are of those energies' mean size.", "method": "Plane-wave PAW DFT. rev-vdW-DF2 made the structures and vibrations, from starts that learned potentials proposed, and r²SCAN+rVV10, optB88-vdW and RPBE are single points on those structures. optB88-vdW is close kin to rev-vdW-DF2, so their agreement shows little, and RPBE has no dispersion, so it binds large fragments too weakly. A star marks what is adsorbed. Each fragment is alone in its cell on a clean face, where a film that grows is crowded and rough. Energies are electronic, with no zero-point energy unless they say so. The slab is Al48Sc16, with its lowest 32 atoms held, in a cell of 1.16 nm² by 25 Å, with a dipole correction. Its k-mesh is 2×2 shifted for structures and 3×3 shifted for energies, which are extrapolated from a Gaussian smearing of 0.2 eV. Each energy had a search for lower electronic states. rev-vdW-DF2's also tested for a magnet, and the other methods have spin only where it found one. Free molecules and solids were relaxed in rev-vdW-DF2 too, in cells and meshes of their own, and each method has one cutoff for them and the slab. Atoms count as bonded within 1.22 times the sum of their covalent radii plus 0.1 Å, and hollows of different stacking aren't told apart. Wavenumbers are with the slab held still, so by the reduced mass the stretch of a bond to one of its atoms is too low, by up to about half where that atom is much the lighter.", "search": "The learned potential PET-MAD relaxed 112 starts, which were made by docking it at random sites. It then tried 96 changes to the lowest. Another learned potential relaxed 144 more starts. DFT relaxed 5 of the proposed structures.", "known_errors": ["Against 9 binding energies of H, O and small molecules on Ru, Rh and Ir, derived from measurements, the mean absolute error was 0.33 eV (29% of the mean size) in rev-vdW-DF2, 0.49 (43%) in r²SCAN+rVV10, 0.33 (29%) in optB88-vdW and 0.29 (25%) in RPBE. In rev-vdW-DF2, all of them were too strong. RPBE's error is mostly that of NH₃ and two alkanes, which it binds too weakly or not at all. In rev-vdW-DF2, 7 differences between them of over 0.2 eV (0.61 on average) were 25% off, and 100% had the right sign. So rev-vdW-DF2 missed our pass mark (0.2 eV and 25%, with differences under 50% off and 85% right in sign). Trends between faces are barely tested. No measured case had a halogen, a precursor or a large ligand, or was on Mo or a compound.", "In all 26 whole reactions that were checked against tabulated enthalpies (of metal halides, carbonyls and RuO₄), all four methods put the way from the gaseous precursor to the film too far uphill, by a mean 1.6 to 1.9 eV a molecule (47% to 57% of the mean size). Their spread doesn't show this error, and how it's shared among the steps is unknown.", "A random 75 early fragments were searched again, about three times as hard and from another seed. In rev-vdW-DF2 that found a state over 0.1 eV lower (3% of a mean formation energy) in 6 of them, by at most 0.8 eV. The larger ones among them had had about 50 to 65 starts on PET-MAD, where later ones have 112."], "first_starts_that_became_something_else_on_PET-MAD": {"Al(N(CH3)2)* + I*": 21}, "formation_energy_eV": {"reaction": "Al(solid) + 2 CH4(g) + NH3(g) + HI(g) → Al(N(CH3)2)I* + 3 H2(g)", "rev-vdW-DF2": -0.9, "r²SCAN+rVV10": -0.76, "optB88-vdW": -1.16, "RPBE": 0.47, "range": "1.63 eV, 198% of their mean size (0.40 eV without RPBE)", "signs": "differ, but only by RPBE's"}, "in_rev-vdW-DF2": {"bonded": "Al to 2 Al and 1 Sc; N to 1 Sc", "bonds_to_the_slab_Å": {"Al1–Al(s)": [2.63, 2.64], "Al1–Sc(s)": [2.84], "N6–Sc(s)": [2.36]}, "own_bonds_Å": {"Al1–N6": 1.9, "C2–N6": 1.48, "N6–C7": 1.48, "Al1–I11": 2.52}, "bader_charge_e": -0.3, "bader_charges_e": {"Al1": 1.25, "C2": 0.3, "N6": -1.4, "C7": 0.3, "I11": -0.72}, "work_function_eV": {"clean": 4.43, "with_it": 4.51}, "d_band_centre_of_the_bonded_atoms_when_clean_eV": 1.95, "largest_move_of_a_slab_atom_Å": 0.25, "wavenumbers_cm-1": "18 26 60 73 118 121 161 169 242 258 266 324 373 433 543 899 1020 1074 1090 1125 1205 1384 1410 1416 1431 1434 1449 2875 2878 2926 2933 2974 2975", "poses_and_their_eV_above_it_on_the_structures_mesh": [["Al to 2 Al and 1 Sc; N to 1 Sc", 0.0], ["Al to 3 Al and 1 Sc; N to 1 Al; I to 1 Sc", 0.06], ["Al to 2 Al and 1 Sc; N to 1 Sc; I to 1 Sc", 0.07]], "structure_Å": "Al1 0.00 0.00 2.00; C2 1.19 -2.35 3.12; H3 2.12 -1.94 2.67; H4 1.25 -3.45 3.06; H5 1.17 -2.05 4.18; N6 0.00 -1.86 2.40; C7 -1.20 -2.34 3.12; H8 -1.26 -3.45 3.06; H9 -2.11 -1.93 2.67; H10 -1.17 -2.05 4.18; I11 -0.01 1.53 4.00; Sc(s) 0.00 -2.07 0.05; Al(s) 1.58 0.43 -0.07; Al(s) -1.56 0.43 -0.08"}, "run_times": ["a search for a fragment's poses with the learned potential PET-MAD (75 atoms): 670 s on 16 vCPUs (AMD EPYC).", "relaxations with a learned potential, and not DFT (75 atoms): 30 s on one shared H100.", "rev-vdW-DF2 relaxation of a slab, 6 runs (64 to 75 atoms): 17 to 99 s each on 16 vCPUs (AMD EPYC).", "rev-vdW-DF2 single point on a slab, with a search for lower electronic states, 3 runs (64 to 75 atoms): 14 to 151 s each on 16 vCPUs (AMD EPYC).", "r²SCAN+rVV10 single point on a slab, with a search for lower electronic states, 2 runs (64 to 75 atoms): 59 to 76 s each on 16 vCPUs (AMD EPYC).", "optB88-vdW single point on a slab, with a search for lower electronic states, 2 runs (64 to 75 atoms): 23 to 30 s each on 16 vCPUs (AMD EPYC).", "RPBE single point on a slab, with a search for lower electronic states, 2 runs (64 to 75 atoms): 12 to 20 s each on 16 vCPUs (AMD EPYC).", "rev-vdW-DF2 force constants of an adsorbate by finite differences in the DFT code, 2 runs (75 atoms): 385 to 677 s each on 16 vCPUs (AMD EPYC)."]}